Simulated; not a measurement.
{"formula": "Cs2PuBr5Cl", "space_group": "Cm", "property": "magnetic ordering temperature, exchange couplings and magnons", "method": {"name": "r²SCAN+U (U = 1 eV on Pu) fit to collinear orders' energies, with a classical Monte Carlo", "program": "The DFT code and UppASD 6.0.2", "known_error": "Our tests had too few crystals with such spins to give its error."}, "notes": ["These values belong to the calculated collinear order, which may well not be the real one, and another order would have others.", "The couplings are from the energies of collinear orders, with the relaxed crystal held. 12 runs were made, in cells of up to 36 atoms. The k-meshes have 8 to 15 points.", "The Curie–Weiss temperature is much rougher than an ordering temperature, and can have the wrong sign where couplings compete.", "With the same couplings, quantum spins S would have mean-field and Curie–Weiss temperatures (S + 1)/S times as large as these classical ones.", "With a U the couplings and magnons may still be too strong. Classical spins order too low, which can hide that in the temperature.", "The remaining notes are on the crystal's structure and ground state.", "An order of f orbitals can distort a crystal far more here than it really does.", "r²SCAN+U can choose the wrong magnetic order, or give one to a crystal that really has none."], "caution": "Some of these results are doubtful; see the notes after them.", "values": {"neel_temperature_K": null}, "structure": {"cell": {"a": 13.516, "b": 7.815, "c": 7.933, "beta": 125.1}, "sites": [["Cs", "2a", 0, 0, 0], ["Cs", "2a", 0.498, 0, 0.4881], ["Pu", "2a", 0.2472, 0, 0.7392], ["Br", "2a", 0.4969, 0, 0.9995], ["Br", "4b", 0.2468, 0.2464, 0.9888], ["Br", "4b", 0.2518, 0.2475, 0.4949], ["Cl", "2a", 0.0133, 0, 0.4918]], "relaxed_in": "r²SCAN+U (U = 1 eV on Pu)", "starting_structure": "a calculated one from the Alexandria database"}, "ground_state": {"method": "r²SCAN+U", "program": "dft", "energy_above_hull_meV_per_atom": 2, "magnetic_order": "antiferromagnetic", "kind_of_order_is_decided_in_this_method": false}, "notes_on_the_results": {"notes": ["Because of the f moments of Pu, none of the figures below is given as a value.", "They are fitted to E = −Σ J e·e over pairs of unit vectors, so a positive J favours parallel spins. There are 4 couplings, out to 7.9 Å, which take in those of longer bonds. The fit misses the energies by 0.00 meV per spin, where those energies span 1.3 meV per spin. The spins are Pu 4.0 μB, by the orders' net moments. Spin–orbit coupling is left out, and the functional describes the f moments of Pu badly, so what follows may be far from the truth. One of the orders lies 0.27 meV per spin below the calculated order.", "The chief couplings in meV, each with the first atom's number of such neighbours and how their spins lie: Pu–Pu −0.25 (2 at 7.81 Å, parallel), −0.15 (4 at 7.81 Å, opposed), +0.09 (4 at 7.89 Å, parallel), +0.13 (2 at 7.93 Å, opposed).", "All of one atom's couplings add up to: Pu +0.22 meV. In such a sum each counts as positive where it favours this order. In the model, parallel spins lie 0.36 meV per spin above this order, with the structure held.", "Cooled in UppASD, the model ends in a spiral or canted state, 0.28 meV per spin below this order. That gain is 71.9% of the cooled state's energy. In that state the Pu–Pu pairs at 7.81 Å that are parallel in this order have a mean cosine of −0.98, and the Pu–Pu pairs at 7.81 Å that are opposed in this order have a mean cosine of −0.08.", "In a classical Monte Carlo (UppASD) the cooled state orders at 1.3 K, against 3.0 K in mean field. That state isn't the collinear order that was calculated. In one direction the order has next to no stiffness, so the Monte Carlo's figure depends much on the shape of the sample that was simulated, and isn't given as a value. The Curie–Weiss temperature is −1.9 K for these classical spins.", "The remaining notes are on the crystal's structure and ground state.", "The crystal's relaxation began in space group I4mm with 9 atoms in the primitive cell, and didn't keep that symmetry.", "The ground state's moments on plutonium are the spins alone, without the orbital moments that spin–orbit coupling brings. The real moments on plutonium, and their order, may be quite different, or they may vanish.", "The magnetic order is undecided, since the lowest states are too close to rank with confidence. The spins lie 7.8 Å or more apart and hardly couple, so they would be paramagnetic at all but the lowest temperatures.", "The gap depends on the order: in r²SCAN+U and on the same k-points, another state, with a net moment of 4.0 μB per formula unit, has a gap that is 0.08 eV narrower."]}, "run_times": {"this_property": ["r²SCAN+U single point, 2 runs (18 atoms, 15 k-points, spin-polarised): 2.0 to 3.0 min each on 4 vCPUs (Intel Xeon).", "r²SCAN+U single point, 10 runs (36 atoms, spin-polarised): from 41 s (8 k-points) to 3.1 min (12 k-points) on 16 vCPUs, summing to 17 min.", "UppASD, classical Heisenberg Monte Carlo temperature scan with the model's ground state (2 spins and 12 couplings per cell, supercells of some thousands of spins): 32 s on 16 vCPUs (AMD EPYC).", "Together these used 5.1 vCPU-hours."]}}